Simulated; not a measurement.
{"formula": "ZnSnAs2", "space_group": "I-42d", "property": "phonon-limited carrier mobility", "of": {"carriers": "holes"}, "method": {"name": "An attempt at the Boltzmann equation with all phonons and electron–phonon matrix elements in PBEsol at the structure given", "program": "ABINIT 10.8.3"}, "notes": ["The remaining notes are on the crystal's structure and ground state.", "The ground state's two gaps alone don't show whether spin–orbit coupling has inverted the bands."], "caution": "Some of these results are doubtful; see the notes after them.", "values": {"drift_mobility_300K_cm2_per_V_s": null}, "structure": {"cell": {"a": 5.84, "c": 11.715}, "sites": [["Zn", "4a", 0, 0, 0], ["Sn", "4b", 0, 0, 0.5], ["As", "8d", 0.2262, 0.25, 0.125]], "relaxed_in": "r²SCAN+rVV10", "starting_structure": "a measured one from the Crystallography Open Database"}, "ground_state": {"method": "r²SCAN+rVV10", "program": "our DFT code", "energy_above_hull_meV_per_atom": 0, "magnetic_order": "none"}, "notes_on_the_results": {"notes": ["No value is given, since we calculate the scattering in PBEsol, in which this crystal's valence and conduction bands overlap or lie under 0.1 eV apart, or else meet once spin–orbit coupling is added.", "The remaining notes are on the crystal's structure and ground state.", "In r²SCAN+rVV10, a gap as narrow as this crystal's is often half the real one, or less."], "on_the_method": {"known_error": "It leaves out defects, dopants, polarons and two-phonon scattering, and our tests, in which ten mobilities came out 0.7 to 3.2 times those measured, had no run that failed a check, as this one did."}}, "run_times": {"this_property": ["ABINIT, PBEsol search for band valleys with its ground state (8 atoms): 5.4 min on 32 vCPUs (AMD EPYC)."]}}